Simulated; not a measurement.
{"formula": "BaSrAuP", "space_group": "F-43m", "property": "Mössbauer parameters", "of": {"nucleus": "197Au"}, "method": {"name": "r²SCAN+rVV10", "program": "dft", "known_error": "In our tests on ten salts, and no alloy, its splittings missed the measured ones by 0.4 mm/s on average, and by as much where they were small."}, "notes": ["The parameters are for atoms at rest. They are calculated with harder PAW data than usual. Velocities are for the γ ray of 77.3 keV.", "The line was fitted to shifts from −1.47 to +2.45 mm/s, so one outside that range may be further off.", "The values leave out spin–orbit coupling."], "caution": "The crystal's structure or ground state is in some doubt; see the notes after the results.", "structure": {"cell": {"a": 7.657}, "sites": [["Ba", "4a", 0, 0, 0], ["Sr", "4b", 0.5, 0.5, 0.5], ["Au", "4c", 0.25, 0.25, 0.25], ["P", "4d", 0.75, 0.75, 0.75]], "relaxed_in": "r²SCAN+rVV10", "starting_structure": "a calculated one from the Alexandria database"}, "values": {"sites": {"Au": {"isomer_shift_mm_per_s": null, "quadrupole_splitting_mm_per_s": 0}}}, "ground_state": {"method": "r²SCAN+rVV10", "program": "dft", "energy_above_hull_meV_per_atom": 67, "magnetic_order": "none"}, "notes_on_the_results": {"notes": ["At Au the isomer shift comes out as +9.01 mm/s.", "By Löwdin's projections, Au's d orbitals hold 9.74 electrons. These counts move charge from anions to cations, so they compare only between sites with like neighbours, and to about 0.03 electron.", "The isomer shift is against a source in Pt, from the density at the nucleus by a straight line that is fitted to the measured shifts of 12 sites. It misses those by nearly a fifth of their range, so the shift isn't given as a value.", "The remaining notes are on the crystal's structure and ground state.", "At its size, the gap in r²SCAN+rVV10 is typically 20 to 40% too narrow, by our tests, and can be under half the real one."]}, "run_times": {"this_property": ["r²SCAN+rVV10 single point with electric field gradients (4 atoms, 7×7×7 k-mesh, 800 eV cutoff): 21 s on 4 vCPUs (AMD EPYC).", "r²SCAN+rVV10 single point (4 atoms, 7×7×7 k-mesh): 8 s on 4 vCPUs (AMD EPYC).", "Together these used 1.9 vCPU-minutes."]}}